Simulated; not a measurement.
{"formula": "NaNpWO4(SO4)", "space_group": "C2", "property": "magnetic ground state among collinear orders", "method": {"name": "r²SCAN+U (U = 1 eV on Np and 3 eV on W)", "program": "dft", "known_error": "Our tests don't give its error for the magnetic order of a compound of Np or Pu, and it can choose the wrong order, or give one to a crystal that really has none."}, "notes": ["The moments are spins alone, and a site's is that within a sphere whose radius is about 0.4 of its atom's shortest bond.", "The values with spin–orbit coupling rest on a further run, with no atom moved and the spins started along c. All the others leave it out. A small change in an actinide's spin doesn't show that the coupling matters little.", "The moments on neptunium are the spins alone, without the orbital moment, which opposes the spin and is usually as large or larger. The real moments on neptunium, and their order, may be quite different, or they may vanish.", "With spin–orbit coupling a gap in r²SCAN+U is usually too narrow, so it needn't be nearer the real one than the gap without."], "caution": "Some of these results are doubtful; see the notes after them.", "values": {"magnetic_order": "ferromagnetic", "kind_of_order_is_decided_in_this_method": false, "net_moment_μB_per_formula_unit": 4.0, "magnetisation_T": 0.3, "site_moments_μB": {"Np": 3.48}, "with_spin_orbit": {"sizes_of_spin_moments_μB": {"Np": 3.36}, "net_spin_moment_μB_per_formula_unit": 3.88}, "without_it_on_the_same_k_points": {"sizes_of_spin_moments_μB": {"Np": 3.48}, "net_spin_moment_μB_per_formula_unit": 4.0}, "list_of_orders": [{"order": "parallel spins", "energy_meV_per_magnetic_atom": 0}, {"order": "spins opposed in none of the Np–Np pairs at 5.09 Å, none at 5.21 Å and all at 6.93 Å", "energy_meV_per_magnetic_atom": 0.0}, {"order": "spins opposed in none of the Np–Np pairs at 5.09 Å, all at 5.21 Å and half at 6.93 Å", "energy_meV_per_magnetic_atom": 0.2}, {"order": "spins opposed in all of the Np–Np pairs at 5.09 Å, all at 5.21 Å and half at 6.93 Å", "energy_meV_per_magnetic_atom": 0.2}]}, "structure": {"cell": {"a": 7.258, "b": 11.798, "c": 5.085, "beta": 134.14}, "sites": [["Na", "2a", 0, 0, 0], ["Np", "2b", 0, 0.7443, 0.5], ["W", "2a", 0, 0.4905, 0], ["S", "2b", 0, 0.2373, 0.5], ["O", "4c", 0.1265, 0.5745, 0.8657], ["O", "4c", 0.1305, 0.167, 0.4274], ["O", "4c", 0.1975, 0.308, 0.8297], ["O", "4c", 0.2418, 0.9081, 0.6121]], "relaxed_in": "r²SCAN+U (U = 1 eV on Np and 3 eV on W)", "starting_structure": "a calculated one from the Open Quantum Materials Database"}, "ground_state": {"method": "r²SCAN+U", "program": "dft", "energy_above_hull_meV_per_atom": 14}, "notes_on_the_results": {"notes": ["By their coarse meshes of k-points, the list's energies can be several meV off.", "The lowest orders that were compared lie within 1 meV per magnetic atom of each other, so in this method the crystal would order only below about 10 K, if at all, unless other pairs of spins couple more strongly.", "The crystal's relaxation began in space group I-4 with 12 atoms in the primitive cell, and didn't keep that symmetry.", "The magnetic order is undecided, since the lowest states are too close to rank with confidence. One of them has opposed spins and no net moment, and the values are for another.", "This is the lowest state found from six collinear starts. The list's distances and energies, per Np, are from rougher runs with fewer k-points, on the structure relaxed from parallel spins. With the full k-points, and relaxed only where that promised a gain, the best other state lies within 0.1 meV per Np of it. The gap depends on the order: in r²SCAN+U and on the same k-points, another state, with opposed spins and no net moment, has a gap that is 0.14 eV wider. The list leaves out further states, from +0.2 up.", "The electrons with a U may settle in several states, and this is the lowest that a search found in this cell. The orbitals with a U have less symmetry than the starting structure, and the atoms were free to follow. An order of f orbitals can distort a crystal far more here than it really does. A run that starts from free atoms' orbitals, with high parallel spins, ends instead in another insulating state. That lies 13 meV per atom above the lowest state that a search of the orbitals finds, with both on a starting guess that a learned potential had relaxed and DFT hadn't."]}}